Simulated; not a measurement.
{"formula": "LaIrSb", "space_group": "P-62m", "property": "plasma frequency and Fermi velocity", "method": {"name": "r²SCAN", "program": "The DFT code and BoltzTraP2 26.3.1", "known_error": "In our tests on 28 metals, its plasma frequencies missed the measured ones by 13% in the median and were mostly too high, most of all in the magnets Fe and FeSn, at 1.7 and 2.6 times the measured."}, "notes": ["BoltzTraP2 interpolated the bands from 108 irreducible k-points. The sums over the Fermi surface are at 300 K, without spin–orbit coupling. The plasma frequency is Drude's, unscreened. All electrons are taken to have one mean free path λ, which isn't calculated. Correlations that make electrons heavier are left out."], "caution": "The crystal's structure or ground state is in some doubt; see the notes after the results.", "structure": {"cell": {"a": 7.542, "c": 4.238}, "sites": [["La", "3f", 0.4068, 0, 0], ["Ir", "1a", 0, 0, 0], ["Ir", "2d", "1/3", "2/3", 0.5], ["Sb", "3g", 0.739, 0, 0.5]], "relaxed_in": "r²SCAN", "starting_structure": "a calculated one from the Open Quantum Materials Database"}, "values": {"plasma_frequency_eV": 2.03, "rms_fermi_velocity_1e5_m_per_s": 2.17, "resistivity_times_mean_free_path_1e-16_ohm_m2": 31.9, "lowest_plasma_frequency_eV": 1.72, "highest_plasma_frequency_eV": 2.54, "resistivity_times_mean_free_path_along_best_axis_1e-16_ohm_m2": 21.7, "resistivity_times_mean_free_path_along_worst_axis_1e-16_ohm_m2": 41.7}, "ground_state": {"method": "r²SCAN", "program": "dft", "energy_above_hull_meV_per_atom": 108, "magnetic_order": "none"}, "notes_on_the_results": {"notes": ["The plasma frequency is 1.72 eV in the ab plane and 2.54 along c, with a root mean square of 2.03. On their own k-mesh, these sums have 0.78 states per eV and atom at the Fermi level.", "The resistivity times λ is 41.7 × 10⁻¹⁶ Ω m² in the ab plane and 21.7 along c, with a harmonic mean of 31.9.", "The remaining notes are on the crystal's structure and ground state.", "Another structure of this formula, one from the Materials Project in space group Pnma, lies 66 meV per atom below the crystal."]}, "run_times": {"this_property": ["r²SCAN single point with band energies (9 atoms, 243 k-points, bands at 42 k-points): 14 s on 4 vCPUs (AMD EPYC).", "r²SCAN single point with band energies, 2 runs (9 atoms, 243 k-points): 15 s (bands at 108 k-points) and 35 s (bands at 320 k-points) on 16 vCPUs (Intel Xeon).", "BoltzTraP2, band interpolation and Boltzmann transport, 2 runs (9 atoms, 6 bands): 4 s (108 irreducible k-points) and 5 s (42 irreducible k-points) on 4 vCPUs (AMD EPYC).", "Together these used 15 vCPU-minutes."]}}